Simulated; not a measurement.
{"formula": "La2Mn3FeSi4", "space_group": "P-4m2", "property": "plasma frequency and Fermi velocity", "method": {"name": "r²SCAN", "program": "The DFT code and BoltzTraP2 26.3.1", "known_error": "In our tests on 28 metals, its plasma frequencies missed the measured ones by 13% in the median and were mostly too high, most of all in the magnets Fe and FeSn, at 1.7 and 2.6 times the measured."}, "notes": ["BoltzTraP2 interpolated the bands from 288 irreducible k-points. The sums over the Fermi surface are at 300 K, without spin–orbit coupling. The plasma frequency is Drude's, unscreened. All electrons are taken to have one mean free path λ, which isn't calculated. Correlations that make electrons heavier are left out.", "These are the figures of the magnetic order that is given, and can change much with that order.", "The remaining notes are on the crystal's structure and ground state.", "r²SCAN puts the magnetic metals Cr, Fe and Co too low in energy beside many of their compounds, so one that has been made can seem unstable, most of all where that element is among its competing phases.", "r²SCAN can give a metal moments that are too large, or that the real one lacks, and can choose the wrong order."], "structure": {"cell": {"a": 4.162, "c": 10.356}, "sites": [["La", "2g", 0, 0.5, 0.2578], ["Mn", "1a", 0, 0, 0], ["Mn", "1b", 0.5, 0.5, 0], ["Mn", "1c", 0.5, 0.5, 0.5], ["Fe", "1d", 0, 0, 0.5], ["Si", "2g", 0, 0.5, 0.6191], ["Si", "2g", 0, 0.5, 0.8638]], "relaxed_in": "r²SCAN", "starting_structure": "a calculated one from the Materials Project"}, "values": {"plasma_frequency_eV": 1.59, "rms_fermi_velocity_1e5_m_per_s": 2.59, "resistivity_times_mean_free_path_1e-16_ohm_m2": 54.4, "lowest_plasma_frequency_eV": 1.44, "highest_plasma_frequency_eV": 1.65, "resistivity_times_mean_free_path_along_best_axis_1e-16_ohm_m2": 51.3, "resistivity_times_mean_free_path_along_worst_axis_1e-16_ohm_m2": 61.7, "spin_polarisation_of_current_percent": -12}, "ground_state": {"method": "r²SCAN", "program": "dft", "energy_above_hull_meV_per_atom": 12, "magnetic_order": "ferrimagnetic"}, "notes_on_the_results": {"notes": ["The plasma frequency is 1.65 eV in the ab plane and 1.44 along c, with a root mean square of 1.59.", "The resistivity times λ is 51.3 × 10⁻¹⁶ Ω m² in the ab plane and 61.7 along c, with a harmonic mean of 54.4.", "The mean plasma frequency is 1.05 eV for the majority spin and 1.19 eV for the minority spin, which add in squares. In these sums the two spins have 0.12 and 0.14 states per eV and atom, with root-mean-square velocities of 2.52 and 2.64 × 10⁵ m/s. With one relaxation time, the current's spin polarisation is 12%, in favour of the minority spin."]}, "run_times": {"this_property": ["r²SCAN single point with band energies, 5 runs (10 atoms, 576 k-points, spin-polarised): from 26 s (bands at 50 k-points) to 56 s (bands at 320 k-points) on 16 vCPUs (AMD EPYC), summing to 3.7 min.", "BoltzTraP2, band interpolation and Boltzmann transport, 3 runs (10 atoms, 11 bands): from 3 s (50 irreducible k-points) to 4 s (126 irreducible k-points) on 4 vCPUs (AMD EPYC), summing to 10 s.", "Together these used 60 vCPU-minutes."]}}